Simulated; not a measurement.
{"formula": "BaIn2Br6", "space_group": "R3", "property": "spin–orbit splittings at the band edges", "method": {"name": "r²SCAN with spin–orbit coupling", "program": "dft", "known_error": "In our tests on 11 semiconductors with no atom heavier than tellurium, r²SCAN's split-off energies were typically 5% under the measured ones (in Carrier and Wei, arXiv:cond-mat/0403409), while its gaps are usually too narrow, and its spin splittings have had only one test against measurement (Sakano et al., arXiv:1205.3005)."}, "notes": ["The bands, and so the gap, were made self-consistent with spin–orbit coupling, with no atom moved.", "Coordinates of k are in the reciprocal axes of the conventional cell.", "The remaining notes are on the crystal's structure and ground state.", "The gap of a halide in r²SCAN+rVV10 is typically 25 to 35% too narrow, by our tests."], "caution": "The crystal's structure or ground state is in some doubt; see the notes after the results.", "structure": {"cell": {"a": 7.506, "c": 17.55}, "sites": [["Ba", "3a", 0, 0, 0], ["In", "3a", 0, 0, 0.2636], ["In", "3a", 0, 0, 0.5108], ["Br", "9b", 0.0039, 0.5701, 1.0163], ["Br", "9b", 0.1055, 0.3353, 0.8446]], "relaxed_in": "r²SCAN+rVV10", "starting_structure": "a calculated one from the Alexandria database"}, "values": {"r²SCAN_gap_without_the_coupling_eV": 2.36, "r²SCAN_gap_with_the_coupling_eV": 2.36, "valence_top_at": "near k = (0.04, 0.04, 1.5)", "conduction_bottom_at": "Γ", "valence_spin_splitting_meV": 3, "valence_spin_splitting_coefficient_α_eV_Å": "under 0.05", "conduction_spin_splitting_meV": 0, "conduction_spin_splitting_coefficient_α_eV_Å": "under 0.05"}, "ground_state": {"method": "r²SCAN+rVV10", "program": "dft", "energy_above_hull_meV_per_atom": 21, "magnetic_order": "none"}, "notes_on_the_results": {"notes": ["Without the coupling, neither edge is a threefold level that lies clear of the other bands, so no split-off energy is given.", "Spins at the valence edge: the band's two branches lie 2.9 meV apart. The edge lies 0.070 Å⁻¹ from the zone-boundary point k = (0, 0, 1.5), where time reversal makes them meet, and 2.5 meV higher than the band there. Near that point they have no splitting that is linear in k, or one with a coefficient under 0.05 eV Å. The fit gives about 0.021, which is too small to be resolved here.", "Spins at the conduction edge: the band's two branches lie within 1 meV of each other. Near Γ they have no splitting that is linear in k, or one with a coefficient under 0.05 eV Å. The fit gives about 0.012, which is too small to be resolved here.", "The remaining notes are on the crystal's structure and ground state.", "The crystal's relaxation moved far from the starting structure."]}, "run_times": {"this_property": ["r²SCAN single point, 2 runs (9 atoms): 6 s (50 k-points) and 16 s (5×5×5 k-mesh) on 4 vCPUs (Intel Xeon).", "r²SCAN single point with band energies, 4 runs (9 atoms, 50 k-points): from 12 s (bands at 6 k-points) to 18 s (bands at 41 k-points) on 4 vCPUs (Intel Xeon), summing to 58 s.", "r²SCAN+SOC single point with band energies (9 atoms, 50 k-points, with a search for the band edges over many further k-points): 31 s on 16 vCPUs (Intel Xeon).", "Together these used 14 vCPU-minutes."]}}